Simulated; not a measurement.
{"formula": "La4SeS3", "space_group": "Cmmm", "property": "Bader charges", "method": {"name": "r²SCAN+rVV10, with Bader's analysis of the density", "program": "our DFT code", "known_error": "In our tests on over 100 crystals, our DFT code's and VASP's mean charges of an element differed by 0.01 e in the median, and by about 0.3 e at most, in perchlorates, where our DFT code's match a calculation with all the electrons."}, "notes": ["Sites are numbered by element in the order of the structure's list, and are given only where an element's atoms differ by 0.05 e or more.", "A Bader charge is not an oxidation state: in a salt it's usually smaller, and in an alloy it also counts how the atoms share the space.", "Our own script averages the atoms' charges, and gives any maximum of the density on a bond between two like atoms of a non-metal or metalloid to those atoms.", "Electrons between the atoms, as in an electride, count as an atom's unless the density has a maximum there."], "structure": {"cell": {"a": 8.382, "b": 11.845, "c": 4.184}, "sites": [["La", "4g", 0.238, 0, 0], ["La", "4j", 0, 0.244, 0.5], ["Se", "2c", 0.5, 0, 0.5], ["S", "2d", 0, 0, 0.5], ["S", "4e", 0.25, 0.25, 0]], "relaxed_in": "r²SCAN+rVV10", "starting_structure": "a calculated one from the Alexandria database"}, "values": {"mean_charges_e": {"La": 1.56, "Se": -1.48, "S": -1.59}, "charges_of_unlike_sites_e": {"S1": -1.64, "S2": -1.57}, "mean_basin_volumes_Å3": {"La": 22.8, "Se": 31.9, "S": 28.2}}, "ground_state": {"method": "r²SCAN+rVV10", "program": "our DFT code", "energy_above_hull_meV_per_atom": 4, "magnetic_order": "none"}, "run_times": {"this_property": ["Our DFT code, r²SCAN+rVV10 single point with Bader charges (8 atoms, 432 k-points): 12 s on 16 vCPUs (AMD EPYC)."]}}